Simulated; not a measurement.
{"formula": "SrNi4Ga6", "space_group": "P-6m2", "property": "electric field gradients and quadrupole couplings", "method": {"name": "r²SCAN", "program": "our DFT code", "known_error": "In our tests on 74 crystals, 83 quadrupole couplings of various elements lay typically 10% from the measured ones, and within 25% four times in five, though small ones can be far off."}, "notes": ["The gradients are for atoms at rest. Vzz is the tensor's principal value of largest size. A coupling is the size of eQVzz/h, for the isotope's tabulated quadrupole moment Q (Stone, IAEA, INDC(NDS)-0833, 2021). A site's number counts its element's sites in the structure's order."], "caution": "Some of these results are doubtful; see the notes after them.", "values": {"sites": {"Sr": {"Vzz_1e21_V_per_m2": -3.44, "asymmetry": 0.0, "isotope": "87Sr", "quadrupole_coupling_size_MHz": 25.4, "highest_NQR_line_MHz": 4.23}, "Ni1": {"Vzz_1e21_V_per_m2": -2.67, "asymmetry": 0.0, "isotope": "61Ni", "quadrupole_coupling_size_MHz": 10.4, "highest_NQR_line_MHz": 5.22}, "Ni2": {"Vzz_1e21_V_per_m2": -1.4, "asymmetry": 0.26, "isotope": "61Ni", "quadrupole_coupling_size_MHz": 5.49, "highest_NQR_line_MHz": 2.78}, "Ga1": {"Vzz_1e21_V_per_m2": -3.23, "asymmetry": 0.31, "Vzz_axis": "along c", "isotope": "69Ga", "quadrupole_coupling_size_MHz": 13.4, "highest_NQR_line_MHz": 6.79}, "Ga2": {"Vzz_1e21_V_per_m2": -2.74, "asymmetry": 0.31, "Vzz_axis": "at right angles to c", "isotope": "69Ga", "quadrupole_coupling_size_MHz": 11.3, "highest_NQR_line_MHz": 5.75}}}, "structure": {"cell": {"a": 6.952, "c": 3.964}, "sites": [["Sr", "1a", 0, 0, 0], ["Ni", "1c", "1/3", "2/3", 0], ["Ni", "3k", 0.786, 0.214, 0.5], ["Ga", "3j", 0.5345, 0.4655, 0], ["Ga", "3k", 0.2011, 0.7989, 0.5]], "relaxed_in": "r²SCAN", "starting_structure": "a calculated one from the Alexandria database"}, "ground_state": {"method": "r²SCAN", "program": "our DFT code", "energy_above_hull_meV_per_atom": 81, "magnetic_order": "none"}, "notes_on_the_results": {"notes": ["By Löwdin's projections, Ga1's p orbital along the axis of Vzz holds 0.80 electrons, and the two across it 0.73 each on average; Ga2's p orbital along the axis of Vzz holds 0.77 electrons, and the two across it 0.71 each on average. These counts move charge from anions to cations, so they compare only between sites with like neighbours, and to about 0.03 electron. In our tests an imbalance of under 0.2 electron followed the gradient poorly.", "The gradient at Ni1 and Ni2 is less sure than the known error says. In our repeats of gradients over 0.3 × 10²¹ V/m² that passed our other checks, our DFT code's and VASP's sizes differed by over a quarter at 17 of 48 sites of Ni and 12 of 44 of Ir, against 4% of all others.", "At Sr, Ni1 and Ni2, a coarser mesh of k-points may change the gradient by up to a quarter, or by 0.04 × 10²¹ V/m² where it is small."]}, "run_times": {"this_property": ["Our DFT code, r²SCAN single point with electric field gradients, 2 runs (11 atoms): 21 s (637 k-points) and 70 s (1,296 k-points) on 4 vCPUs.", "Our DFT code, r²SCAN single point (11 atoms, 637 k-points): 56 s on 4 vCPUs (Intel Xeon).", "Together these used 9.8 vCPU-minutes."]}}